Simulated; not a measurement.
{"formula": "Y2BC2", "space_group": "I4/mmm", "property": "orbital make-up of the electronic states", "method": {"name": "r²SCAN, with Löwdin's projections of the states", "program": "our DFT code", "known_error": "In our tests on 61 crystals, our DFT code and VASP agreed within 0.05 eV on a centre and 1 point on a share nine times in ten, but another choice of orbitals often changes a share by 10 to 60% of itself, and typically moves a centre by 0.1 eV, or by 0.3 for an early metal's d and 0.7 for a metal's p."}, "notes": ["Our DFT code projects the states on free atoms' orbitals, made orthogonal by Löwdin's method, and our own script averages over energy, so counts and shares are approximate.", "A shell's centre is the mean energy of the middle 80% of its filled states, over all its element's atoms, and its marks are the means around their 10% and 90% points. Its count includes its share of the bonds, so a formally empty shell has one too.", "Energies are from the Fermi level, and states are counted down to −17 eV. A shell may have gaps between its marks, so its centre is a mean and needn't be a level. Weight in a distant band can pull a mark far out, and the centre too.", "Densities of states are of both spins, and are converged to about 5%, except beside narrow peaks and in dips. Those at the Fermi level are averaged over about 0.1 eV, so beside a steep edge they take in its tail.", "The rest of the states lies in shells that aren't named, such as most elements' outer s, or in no orbital, as between the atoms. Most metals' empty p shells aren't projected on, so their neighbours' counts and shares take in part of that weight.", "The d shell of Y is wide enough to take in part of the neighbours' states, so its weight in the filled states and at the Fermi level can be too high."], "structure": {"cell": {"a": 3.619, "c": 11.04}, "sites": [["Y", "4e", 0, 0, 0.3512], ["B", "2a", 0, 0, 0], ["C", "4e", 0, 0, 0.1348]], "relaxed_in": "r²SCAN", "starting_structure": "a calculated one, made by putting other elements into a structure from the Materials Project or the Crystallography Open Database and relaxing it with the learned potential PET-OMat"}, "values": {"filled_shells": {"Y 4d": {"electrons_per_atom": 1.8, "centre_eV": null, "lower_mark_eV": null, "upper_mark_eV": -0.3}, "B 2p": {"electrons_per_atom": 2.4, "centre_eV": null, "lower_mark_eV": null, "upper_mark_eV": -2.5}, "C 2p": {"electrons_per_atom": 3.4, "centre_eV": -3.39, "lower_mark_eV": -5.6, "upper_mark_eV": -1.4}}, "states_at_the_fermi_level_per_eV_per_atom": 0.47, "mean_states_per_eV_per_atom_in_ranges_from_the_fermi_level": {"−1.5 to 0 eV": 0.23, "−0.3 to 0 eV": 0.39, "0 to 0.3 eV": 0.36, "0 to 1.5 eV": 0.29}, "shares_at_the_fermi_level_percent": {"Y 4d": 65, "B 2p": 18, "C 2p": 12, "the rest": 5}, "states_at_the_fermi_level_per_eV_per_atom_of_its_element": {"Y 4d": 0.76, "B 2p": 0.42, "C 2p": 0.14}}, "ground_state": {"method": "r²SCAN", "program": "our DFT code", "energy_above_hull_meV_per_atom": 1, "magnetic_order": "none"}, "notes_on_the_results": {"notes": ["Part of Y 4d lies far down, among the s bands, which pull its lower mark down to −9.2 eV, and can pull its centre too, which comes out at −3.20 eV, so neither is given as a value.", "Part of B 2p lies far down, among the s bands, which pull its lower mark down to −11.5 eV, and can pull its centre too, which comes out at −5.77 eV, so neither is given as a value.", "Within 1.5 eV of the Fermi level the density of states, per eV and atom and averaged over about 0.1 eV, is highest (0.49) at +1.40 eV. Within 1.5 eV of the Fermi level it is lowest (0.13) at +0.90 eV."]}, "run_times": {"this_property": ["Our DFT code, r²SCAN single point with density of states (5 atoms, 10×10×10 k-mesh, 19×19×19 k-mesh for the density of states): 31 s on 4 vCPUs (AMD EPYC)."]}}